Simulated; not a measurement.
{"formula": "Cs3Al2Bi3", "space_group": "P2_1/m", "property": "Bader charges", "method": {"name": "r²SCAN+rVV10, with Bader's analysis of the density", "program": "our DFT code", "known_error": "In our tests on over 100 crystals, our DFT code's and VASP's mean charges of an element differed by 0.01 e in the median, and by about 0.3 e at most, in perchlorates, where our DFT code's match a calculation with all the electrons."}, "notes": ["A Bader charge is not an oxidation state: in a salt it's usually smaller, and in an alloy it also counts how the atoms share the space.", "Our own script averages the atoms' charges, and gives any maximum of the density on a bond between two like atoms of a non-metal or metalloid to those atoms.", "The values leave out spin–orbit coupling.", "The remaining notes are on the crystal's structure and ground state.", "The ground state's two gaps alone don't show whether spin–orbit coupling has inverted the bands.", "Without spin–orbit coupling, the gap in r²SCAN+rVV10 of a compound of Pb, Bi or Po can be far wider than the real one, as it is in PbTe and Bi₂Te₃.", "With spin–orbit coupling a gap in r²SCAN+rVV10 is usually too narrow, unless the bands are inverted, so it needn't be nearer the real one than the gap without."], "values": {"mean_charges_e": {"Cs": 0.69, "Al": 1.36, "Bi": -1.6}, "mean_basin_volumes_Å3": {"Cs": 41.0, "Al": 14.1, "Bi": 54.3}}, "structure": {"cell": {"a": 8.665, "b": 6.495, "c": 11.852, "beta": 109.6}, "sites": [["Cs", "2e", 0.0384, 0.25, 0.146], ["Cs", "2e", 0.3496, 0.25, 0.9393], ["Cs", "2e", 0.9579, 0.25, 0.5964], ["Al", "4f", 0.4863, 0.0013, 0.3461], ["Bi", "2e", 0.3106, 0.25, 0.4631], ["Bi", "2e", 0.6845, 0.25, 0.2655], ["Bi", "2e", 0.7245, 0.25, 0.8275]], "relaxed_in": "r²SCAN+rVV10", "starting_structure": "a guess, made by putting other elements into another crystal's structure, and relaxing or resizing it with learned potentials"}, "ground_state": {"method": "r²SCAN+rVV10", "program": "our DFT code", "energy_above_hull_meV_per_atom": 0, "magnetic_order": "none"}, "run_times": {"this_property": ["Our DFT code, r²SCAN+rVV10 single point with Bader charges (16 atoms, 72 k-points): 20 s on 16 vCPUs (Intel Xeon)."]}}